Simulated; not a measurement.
{"formula": "RbPHSe3", "space_group": "C2/m", "property": "refractive index and optical absorption", "method": {"name": "r²SCAN+rVV10 by independent particles, moved to HSE06's gap, without excitons, local fields, phonons or spin–orbit coupling", "program": "dft", "known_error": "In our tests on 54 crystals with direct gaps over 1.2 eV, it missed the refractive index measured below the gap by 3% on average, while Abbe numbers were about a quarter too high, and absorption near the edge was often only half the measured."}, "notes": ["Local fields, which are strong in a molecule or a molecular ion, would lower the index most along its bonds, and can halve the birefringence.", "The onsets share the error of HSE06's gap. In our tests on 150 semiconductors to which it gave 1 to 4 eV, HSE06 missed the measured gap by 0.3 eV on average, and was up to about 1 eV too narrow in ionic ones.", "The remaining notes are on the crystal's structure and ground state.", "The gap in r²SCAN+rVV10 is typically 20 to 30% too narrow, by our tests."], "caution": "Some of these results are doubtful; see the notes after them.", "values": {"refractive_index_at_long_wavelengths": 2.32, "electronic_permittivity": 5.4, "refractive_index_at_589_nm": 2.51, "refractive_index_at_589_nm_by_polarisation": {"along b": 2.45, "at 36° from c": 2.5, "at 49° from a": 2.58}, "birefringence_at_long_wavelengths": 0.134, "birefringence_at_589_nm": 0.124, "abbe_number": null, "onset_of_direct_absorption_at_1_per_μm_eV": 2.54, "onset_above_band_gap_eV": 0.55, "onset_of_direct_absorption_at_10_per_μm_eV": 3.23, "direct_absorption_at_589_nm_per_μm": 0.025, "efficiency_of_an_ideal_solar_cell_0.5_μm_thick_by_direct_absorption_percent": 10.4}, "structure": {"cell": {"a": 12.679, "b": 7.364, "c": 6.853, "beta": 102.93}, "sites": [["Rb", "4i", 0.1932, 0, 0.7028], ["P", "4i", 0.4763, 0, 0.3304], ["H", "4g", 0, 0.2638, 0], ["Se", "4i", 0.3039, 0, 0.2323], ["Se", "8j", 0.058, 0.2518, 0.2585]], "relaxed_in": "r²SCAN+rVV10", "starting_structure": "a calculated one from the Alexandria database"}, "ground_state": {"method": "r²SCAN+rVV10", "program": "dft", "energy_above_hull_meV_per_atom": 2, "magnetic_order": "none"}, "notes_on_the_results": {"notes": ["Every transition is moved up by 0.59 eV, which makes the least direct gap 2.00 eV, as in HSE06. That is also its band gap, to within 0.02 eV.", "The transition across r²SCAN+rVV10's least direct gap, at Γ, is forbidden or nearly so: its Kane energy 2|p|²/m is under 0.01 eV. The first transition at that point whose mean Kane energy is 1 eV or more lies 1.06 eV higher.", "Direct absorption that is under 1 per μm, but can still matter in a thick piece, begins at the least direct gap of 2.00 eV.", "Some polarisation reaches 1 per μm at 2.39 eV, and at 2.95 eV all of them do, a spread of 0.57 eV. The first polarisation lies at 3° from a and the last at 33° from c, 67° apart.", "Up to 9 eV, the mean ε₂, smoothed by 0.1 eV, has peaks of 6.3 at 4.5 eV, 7.3 at 6.3 eV and 6.6 at 8.3 eV.", "Light of 589 nm lies above the direct gap, so the index there is the real part of a complex one, which we haven't tested and which can change fast with the wavelength. The mean index rises by 0.1985 from 656 to 486 nm, for an Abbe number of 7.6, which doesn't count, since the crystal absorbs at or near those wavelengths.", "Sunlight (AM1.5G) offers 14.9 mA/cm² above the band gap of 1.99 eV, of which a film 500 nm thick on a mirror, with no reflection at its front, absorbs 6.8. With only the radiative loss of a perfect absorber with that gap, a film's efficiency would be 10.4%."]}, "run_times": {"this_property": ["HSE06 single point with band energies (12 atoms, 48 k-points, bands at 2 k-points): 20 s on 16 vCPUs (AMD EPYC).", "r²SCAN+rVV10 single point with independent-particle optics (12 atoms, 60 k-points, 120 bands, k·p interpolation between the k-points): 78 s on 4 vCPUs (Intel Xeon).", "r²SCAN+rVV10 single point with independent-particle optics (12 atoms, 60 k-points, 1 k-point for the optics, 19 empty bands): 53 s on 4 vCPUs (Intel Xeon).", "Together these used 14 vCPU-minutes."]}}